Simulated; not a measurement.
{"film": "hydrogenated amorphous silicon carbonitride (SiCN:H) with 21% H", "gas": "NO", "method": "Plane-wave PAW DFT in VASP 6.6.1, at Γ, in fixed periodic cells with one neutral molecule or atom of the gas. The learned potential PET-MAD-S 1.6, with D3, proposed the sites and paths, and chose the optimiser's steps. It knows no spin, so it was shown N₂ in place of NO. The search can therefore miss places where NO takes an electron from the film or reacts with it. Any structure here was then relaxed on r²SCAN+rVV10's own forces, with a cutoff of 400 eV and VASP's standard PAW datasets for most non-metals. Those settings also gave the vibrations, and leave multiple bonds such as N₂'s about 1% too long. Energies are single points at those structures, with more accurate datasets and a cutoff of 600 eV, in r²SCAN+rVV10, rev-vdW-DF2, PBE0-D3(BJ) and r²SCAN. The last lacks long-range dispersion, and any of them may prefer another site or path than the first's. NO is held in its doublet, and DFT tried it both ways round at each proposed place. Energies have no zero-point or thermal term, unless they say so.", "cells": "The film is modelled by 5 periodic cells, with no surface, which were chosen from 12 for a low energy and a wide gap. Each was built from chosen groups, with no dangling bond, by Wooten, Winer and Weaire's bond switching on our own rough springs, at a chosen 2.35 g/cm³, so its chemistry is assumed, and a deposited film has more defects. The learned potential PET-MAD-S 1.6 then relaxed each, with or without a brief anneal, and kept whichever of 60 or more local disturbances lowered it, and r²SCAN+rVV10 relaxed it to zero stress. Relaxing them broke a few bonds in four of the five, so their gaps may be those of defects. This case tried 5 of them, with their atoms relaxed again in VASP.", "check_against_measurements": "This case has no verdict of its own. r²SCAN+rVV10's medians, with zero-point energy, were compared with measurements by marks that were set beforehand. For He, Ne, H₂, O₂, Ar and N₂ in plain, melt-quenched amorphous SiO₂ they're 0.07 eV from silica glass's heats of solution on average, and five bind too strongly. That passes the mark of 0.1 eV, but is 64% of their mean size, so it shows little more than that they're small. SiO₂ of ordinary density that was built by bond switching does the same.", "known_errors": "These are in r²SCAN+rVV10, with percentages of the values' mean size. A case's cells scatter by 0.12 eV (33%) on average, as a standard deviation, so a median of five is itself rough. In cells of 22 films, nearly all of light elements, eight k-points, relaxing at the final settings, or single points in a second code (our DFT code) each moved the value by at most 0.006 eV (under 2%) on average, as did eight copies of the cell with one molecule, in the learned potential. A harder search from another seed found a site more than 0.05 eV lower in 1 of 30 cells, by 0.38 eV (57% of that one).", "film_alone": {"atoms_in_a_cell": {"Si": 46, "N": 32, "C": 26, "H": 28}, "density_g_per_cm3": 2.45, "median_gap_at_Γ_eV": {"r²SCAN+rVV10": 1.91, "rev-vdW-DF2": 1.65, "PBE0-D3(BJ)": 3.42, "r²SCAN": 1.92}}, "definitions": "A cell's energy of solution is that of moving one molecule or atom from the vacuum to the lowest site found in that cell, and is negative where it binds. The gas has to stay whole, with no new covalent bond, though it may bind to a metal's ion, and H₂O, NH₃, HF and H₂ to any cation. The potential relaxed it from dozens of starts in each cell, and r²SCAN+rVV10 from the lowest few of those. A real film also has rare sites that cells so small lack, which could hold the first of a gas more tightly. The gas's vibrations are harmonic, with the film held. One whose force constant is negative or under 0.05 eV/Å² is listed as soft, and is raised to that wherever it's used. The film's strain energy is that of its atoms as they stand, with the gas taken away, minus the relaxed film's. Two of the film's atoms count as bonded up to 0.33 Å beyond their covalent radii's sum, but not a metal to a metal, Si or Ge, nor two cations that only share an edge. A bond is listed as broken or made only if their distance also changes by more than 0.5 Å.", "cells_with_a_value": 5, "doubts": ["Some of these results are doubtful; see the notes after them."], "free_gas_in_r²SCAN+rVV10": {"bonds_Å": [1.165], "wavenumbers_per_cm": [1990]}, "median_energy_of_solution_eV": {"r²SCAN+rVV10": -0.39, "rev-vdW-DF2": -0.36, "PBE0-D3(BJ)": -0.21, "r²SCAN": -0.11}, "methods_with_dispersion_agree": {"on_the_sign": true, "spread_eV": 0.18, "as_a_percent_of_r²SCAN+rVV10's": 46}, "r²SCAN+rVV10's_median_with_the_gas's_zero-point_energy_eV": -0.36, "by_cell": {"cell 1": {"energy_above_the_free_gas_eV": {"r²SCAN+rVV10": -0.16, "rev-vdW-DF2": -0.08, "PBE0-D3(BJ)": 0.0, "r²SCAN": 0.15}, "r²SCAN+rVV10": {"zero-point_energy_above_the_free_gas's_eV": 0.04, "gas's_wavenumbers_per_cm": [100, 120, 150, 170, 210, 1860], "gas's_bonds_Å": [1.174], "nearest_contacts_Å": "O···H 2.21, O···H 2.37, O···H 2.55, N···H 2.55, O···H 2.60, N···H 2.65", "gas's_Bader_charge": -0.14, "gas's_share_of_its_free_spin": 0.97, "from_its_centre_to_the_untouched_film's_nearest_atom_Å": 2.16, "film's_largest_move_Å": "H 0.17", "film's_strain_energy_eV": 0.03, "film's_bonds_changed": "none", "gas's_atoms_from_its_centre_Å": "N -0.17 0.57 -0.21; O 0.15 -0.50 0.18", "film's_atoms_within_4_Å_of_that_centre": "H -1.23 0.11 1.80; H 2.15 -0.12 -1.03; H -1.72 -1.23 -1.47; H -2.48 -0.90 0.22; H 1.20 1.99 1.41; H 2.01 -0.71 1.91; H -2.59 0.41 -1.26; N 0.31 2.39 1.71; H 2.37 1.72 -0.87; N -1.94 -0.16 2.47; N -1.39 -1.93 -2.14; C 2.88 -0.90 -1.21; Si 0.40 2.26 -2.43; C -0.73 0.84 -3.18; N -1.11 -3.06 0.89; N -0.45 3.31 -1.13; C 1.38 -3.18 -0.70; Si 2.80 -2.20 0.09; Si -0.50 3.49 0.60; C 2.67 -1.58 1.79; Si -2.70 -2.32 0.52; Si -0.42 -1.10 -3.42; C 2.20 2.25 -1.81; Si 2.05 -2.20 -2.18; Si -2.55 1.07 -2.60"}}, "cell 2": {"energy_above_the_free_gas_eV": {"r²SCAN+rVV10": -0.4, "rev-vdW-DF2": -0.57, "PBE0-D3(BJ)": -0.21, "r²SCAN": -0.11}, "r²SCAN+rVV10": {"zero-point_energy_above_the_free_gas's_eV": 0.03, "gas's_wavenumbers_per_cm": [60, 80, 90, 170, 240, 1830], "gas's_bonds_Å": [1.178], "nearest_contacts_Å": "N···H 2.45, O···H 2.70, O···H 2.72, N···C 2.92, O···H 2.93, O···H 2.97", "gas's_Bader_charge": -0.16, "gas's_share_of_its_free_spin": 0.99, "from_its_centre_to_the_untouched_film's_nearest_atom_Å": 2.15, "film's_largest_move_Å": "H 1.47", "film's_strain_energy_eV": 0.05, "film's_bonds_changed": {"broken": {"Si–C": 2}, "made": {"Si–C": 1}}, "gas's_atoms_from_its_centre_Å": "N 0.34 -0.24 0.47; O -0.30 0.21 -0.41", "film's_atoms_within_4_Å_of_that_centre": "H 2.03 0.44 -1.17; H -0.46 -2.00 -1.95; H -1.57 2.48 0.38; C 1.75 -2.60 -0.50; N -1.92 -1.57 2.00; H 0.56 2.99 -0.97; C 3.07 0.14 -0.96; H -2.33 1.30 1.91; Si 0.07 -3.10 -1.10; Si -1.17 -0.46 3.16; H -2.32 0.73 -2.48; C -1.72 1.32 2.83; N 0.42 -0.83 3.58; Si -1.27 -3.12 1.59; Si 3.61 0.57 0.77; Si 2.01 -3.01 1.17; N -1.28 -3.64 -0.05; H 0.81 -1.17 -3.61; Si 3.19 -1.75 -1.35; N 2.93 1.91 1.75"}}, "cell 3": {"energy_above_the_free_gas_eV": {"r²SCAN+rVV10": -0.39, "rev-vdW-DF2": -0.36, "PBE0-D3(BJ)": -0.3, "r²SCAN": -0.12}, "r²SCAN+rVV10": {"zero-point_energy_above_the_free_gas's_eV": 0.03, "gas's_wavenumbers_per_cm": [50, 60, 100, 110, 150, 1950], "gas's_bonds_Å": [1.167], "nearest_contacts_Å": "N···H 2.19, N···H 2.74, N···H 2.75, N···H 2.75, O···H 2.87, N···H 2.89", "gas's_Bader_charge": -0.05, "gas's_share_of_its_free_spin": 0.97, "from_its_centre_to_the_untouched_film's_nearest_atom_Å": 2.41, "film's_largest_move_Å": "H 0.12", "film's_strain_energy_eV": 0.01, "film's_bonds_changed": "none", "gas's_atoms_from_its_centre_Å": "N -0.54 -0.30 0.07; O 0.47 0.26 -0.07", "film's_atoms_within_4_Å_of_that_centre": "H -0.15 -2.46 0.06; H 0.88 -1.43 2.13; H -1.73 1.71 -1.34; H -1.13 2.19 1.58; H 0.27 2.32 -2.06; H -2.72 -0.27 -1.61; N 0.15 -1.89 2.69; H -2.15 0.35 2.56; H -1.66 -1.26 -2.65; N 0.02 -3.41 0.37; C -2.38 2.38 -0.76; Si 0.12 2.92 1.84; H 3.43 -0.18 -0.39; H -2.43 -2.38 0.77; N 1.29 1.91 2.61; N 0.40 3.52 0.23; C -2.48 -0.53 -2.65; Si -3.43 1.48 0.64; H -0.96 1.65 3.28"}}, "cell 4": {"energy_above_the_free_gas_eV": {"r²SCAN+rVV10": -0.55, "rev-vdW-DF2": -0.62, "PBE0-D3(BJ)": -0.04, "r²SCAN": -0.28}, "r²SCAN+rVV10": {"zero-point_energy_above_the_free_gas's_eV": 0.0, "gas's_wavenumbers_per_cm": [50, 80, 90, 110, 130, 1540], "gas's_bonds_Å": [1.21], "nearest_contacts_Å": "N···H 2.18, N···H 2.19, O···H 2.57, O···H 2.57, O···H 2.71, N···H 2.81", "gas's_Bader_charge": -0.43, "gas's_share_of_its_free_spin": 1.39, "from_its_centre_to_the_untouched_film's_nearest_atom_Å": 2.27, "film's_largest_move_Å": "H 0.22", "film's_strain_energy_eV": 0.15, "film's_bonds_changed": "none", "gas's_atoms_from_its_centre_Å": "N -0.19 -0.14 0.60; O 0.17 0.12 -0.52", "film's_atoms_within_4_Å_of_that_centre": "H 1.01 -1.97 0.40; H -1.10 0.95 2.26; H 2.20 1.52 0.59; H -1.37 2.52 -0.32; H 1.43 -1.15 -2.37; H -0.64 -0.03 -2.96; H -2.98 0.26 0.61; H 1.56 2.59 -0.63; N 1.62 -2.77 0.20; H 1.85 -1.14 2.50; C 2.31 2.53 0.16; H 2.86 0.25 2.21; H -0.48 2.56 -2.52; H -0.96 -3.49 0.67; N -1.57 1.31 3.10; N 2.18 -1.82 -2.55; C -3.72 1.03 0.39; Si 2.75 -2.56 -1.04; C 2.89 -0.80 2.55; H 0.18 -3.71 -1.35"}}, "cell 5": {"energy_above_the_free_gas_eV": {"r²SCAN+rVV10": -0.37, "rev-vdW-DF2": -0.35, "PBE0-D3(BJ)": -0.26, "r²SCAN": -0.11}, "r²SCAN+rVV10": {"zero-point_energy_above_the_free_gas's_eV": 0.03, "gas's_wavenumbers_per_cm": [60, 80, 110, 140, 170, 1900], "gas's_bonds_Å": [1.171], "nearest_contacts_Å": "O···H 2.35, N···H 2.44, O···H 2.44, N···H 2.53, N···N 2.85, O···C 3.12", "gas's_Bader_charge": -0.08, "gas's_share_of_its_free_spin": 0.97, "from_its_centre_to_the_untouched_film's_nearest_atom_Å": 2.41, "film's_largest_move_Å": "H 0.09", "film's_strain_energy_eV": 0.02, "film's_bonds_changed": "none", "gas's_atoms_from_its_centre_Å": "N 0.58 -0.11 0.20; O -0.51 0.10 -0.18", "film's_atoms_within_4_Å_of_that_centre": "H -1.48 -0.05 1.95; H -0.33 -2.34 0.99; H -1.11 2.43 -0.59; H 2.87 -0.32 1.02; N 1.16 1.44 2.52; H 1.15 -1.42 -2.62; N -1.27 -0.05 2.95; H -2.06 -2.43 0.88; C -1.15 -3.05 0.85; C -0.94 2.84 -1.59; N 1.72 2.14 -2.06; Si 0.43 0.11 3.46; N -0.36 0.49 -3.46; Si -1.56 1.62 -2.86; Si 0.75 3.51 -1.55; Si 1.18 1.42 -3.51; C 3.45 -0.21 1.95; Si -0.01 2.77 2.85; H -1.55 -2.54 -2.64; N -0.81 3.57 1.55"}}}, "notes_on_the_results": {"doubts": ["The gas broke up or bonded to the film in r²SCAN+rVV10's runs at 1 of 13 sites. Those runs are left out. Many starts force it into tight places, so that share isn't a likelihood. Such a reaction could hold it more tightly, or carry it through in another form.", "At cell 4's lowest site, the gas has taken 0.4 of an electron, so it's partly an ion, which semilocal functionals tend to favour.", "At cell 4's lowest site, r²SCAN+rVV10's gap is only 0.04 eV, so another electronic state may be lower."]}, "run_times": ["r²SCAN+rVV10 relaxation and vibrations of the free gas, in VASP (2 atoms): 623 s on 16 vCPUs (Intel Xeon).", "single points in r²SCAN+rVV10, then rev-vdW-DF2, then r²SCAN, then PBE0-D3(BJ), in VASP, 14 runs (2 to 134 atoms): 379 to 8,464 s each on 16 vCPUs (AMD EPYC, Intel Xeon).", "r²SCAN+rVV10 relaxation of the film alone, in VASP, 6 runs (132 atoms): 229 to 448 s each on 16 vCPUs (AMD EPYC).", "the search for sites and paths with the learned potential PET-MAD-S 1.6, 5 runs (134 atoms): 2,238 to 5,491 s each on 16 vCPUs (AMD EPYC, Intel Xeon).", "r²SCAN+rVV10 relaxation of the gas at a site, in VASP, 26 runs (134 atoms): 438 to 18,136 s each on 16 vCPUs (AMD EPYC, Intel Xeon).", "r²SCAN+rVV10 search for the saddle at a top, in VASP, 18 runs (134 atoms): 770 to 7,384 s each on 16 vCPUs (AMD EPYC, Intel Xeon).", "r²SCAN+rVV10 relaxations from both sides of the highest top, in VASP, 3 runs (134 atoms): 1,918 to 7,315 s each on 16 vCPUs (AMD EPYC, Intel Xeon).", "single points in r²SCAN+rVV10, in VASP, 8 runs (132 atoms): 209 to 391 s each on 16 vCPUs (AMD EPYC, Intel Xeon).", "r²SCAN+rVV10 vibrations of the gas in the held film, in VASP, 8 runs (134 atoms): 997 to 7,662 s each on 16 vCPUs (AMD EPYC, Intel Xeon)."]}